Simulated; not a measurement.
{"compound": "Al2(C12H22N2Si2)(Me)4", "formula": "C16H34Al2N2Si2", "g_per_mol": 364.6, "ligands_with_charges_guessed_from_their_bond_lengths": {"C12H22N2Si2": "C[Si](C)(C)[N-]c1ccccc1[N-][Si](C)(C)C, bound by 2 N to 2 metal atoms", "Me": "[CH3-], bound by 1 C"}, "crystal": "The start is a measured structure (at 173 K, Bezombes et al., 2003, doi:10.1039/b300957m; COD 7012767). As it's used here, it's in P2/c and is made of molecules, with 2 C16H34Al2N2Si2 in a primitive cell.", "method": "Plane-wave PAW DFT in VASP 6.6.1, at 520 eV, without spin–orbit coupling. rev-vdW-DF2 relaxed the crystal, with its cell and in its starting symmetry unless a mode at Γ proved clearly unstable, and the free molecule. r²SCAN-D4, r²SCAN+rVV10 and, in all but the dearest crystals, PBE0-D4 are single points on those structures. The compound is taken to stay this crystal and to evaporate whole: melting, other crystal forms, the loss of a ligand and decomposition weren't calculated, so a value doesn't show that it can be sublimed. Each molecule is in a cube that keeps it over 9 Å from its images, with a dipole correction. The crystal's k-mesh is 2×2×2 for its energies, in a primitive cell of 9.7×10.0×11.3 Å, and repeats over at least 10.5 Å for its relaxation. PBE0's exact exchange is cut off at 7 Å in both phases. No larger or smaller molecule was tried in the vapour. Its vibrations weren't calculated, so it has no vapour pressure, and the crystal's stability is untested.", "known_errors": ["In a check against measurements, rev-vdW-DF2 met our marks for enthalpies and temperatures, but missed our mark for changes between like compounds. They're mostly halides, carbonyls, cyclopentadienyls and β-diketonates, with no amide or alkoxide. Some vibrations, single points and gases' shapes were redone after its first scores.", "On 69 measured crystals the enthalpy's mean error was 13% in rev-vdW-DF2, 13% in r²SCAN-D4, 19% in r²SCAN+rVV10 and 11% in PBE0-D4, with biases of +8%, +3%, +17% and +3%. Part of that is the measurements', as two of one compound differ by 13% on average, in the 39 that have several. In rev-vdW-DF2 the change between 92 like pairs was off by 14 kJ/mol (81% of its mean size), with the right sign in 40 of the 53 changes of 10 kJ/mol or more.", "On 29, the kelvins at which a measured pressure is reached were off by 8%, 12%, 8% and 12%, in that order of methods, and the pressures by a mean 1.0, 1.6, 1.0 and 1.7 powers of ten. For the 16 metal-organics, hypothetical packings included, log10 of the calculated pressure over the measured one averaged +1.2, +1.9, +0.1 and +2.4, and 9 M(acac)3's entropies of sublimation were 12 to 20% too high, which r²SCAN+rVV10's high enthalpies offset.", "Hypothetical packings were off by 24% in 25 enthalpies and 15% in 6 temperatures, in rev-vdW-DF2. The worst temperature, ZrBr4's, was off by -44%.", "A second DFT program, our DFT code, repeated 44 early crystals' static energies on the same structures. It differed by a mean 1.5% in r²SCAN+rVV10, but was always lower in rev-vdW-DF2: by 4 to 7% for compounds with carbon, and by up to 18% for halides.", "In small crystals, 680 eV (six tested) or finer grids (five) moved the static energies by 0.6% at most. Another 3 Å on the least vacuum and the mesh's least repeat (eleven) moved them by up to 0.3%, or 2% in SbI3. A larger cell for the vibrations moved six crystals' entropies by up to 1.6%, and their lowest optical modes by up to 7%, but in 39 whose first cell had forces of over 0.04 eV/Å it moved the entropy by up to 6%, and in 17 of those a low mode by 10 to 58%. ", "For a random 30 early molecules of over 35 atoms, a longer search of the gas's shapes, from another seed, gained at most 0.6 kJ/mol (0.3% of the static energy). "], "spin": {"net_unpaired_electrons": "0", "about": "No other spin of the crystal's own molecule was calculated."}, "sublimation": [{"change": "Al2(C12H22N2Si2)(Me)4, crystal → Al2(C12H22N2Si2)(Me)4, gas", "static_energy_kJ_per_mol": {"rev-vdW-DF2": 120.1, "r²SCAN-D4": 108.9, "r²SCAN+rVV10": 123.0, "PBE0-D4": 104.1, "range": "18.9 kJ/mol, 17% of their mean size"}, "enthalpy_at_298_K_kJ_per_mol_guessed_as_2RT_less": {"rev-vdW-DF2": 115.1, "r²SCAN-D4": 103.9, "r²SCAN+rVV10": 118.0, "PBE0-D4": 99.2, "range": "18.8 kJ/mol, 17% of their mean size"}}], "parts_of_the_first_static_energy_kJ_per_mol": {"parting_the_rigid_molecules_in_rev-vdW-DF2": 125.9, "their_relaxing_in_the_gas_in_rev-vdW-DF2": -5.8, "the_D4_term_of_r²SCAN-D4": 77.8, "the_D4_term_of_PBE0-D4": 123.6}, "in_rev-vdW-DF2": {"mean_bonds_Å": {"measured": {"Al–C": 1.961, "Al–N": 2.004}, "relaxed_crystal": {"Al–C": 1.975, "Al–N": 2.015}, "gas": {"Al–C": 1.971, "Al–N": 2.019}}, "crystal": {"density_g_per_cm3": 1.124, "short_contacts_between_molecules_Å": {"H···H": 2.26, "C···H": 2.9, "Si···H": 3.49}, "space_group": "P2/c", "hall_symbol": "-P 2yc", "cell_Å_and_degrees": [9.734, 10.01, 13.172, 90.0, 122.964, 90.0], "fractional_sites": "Si 0.6960 0.7279 0.4975; Al 0.8978 0.6851 0.7958; N 0.8760 0.7543 0.6440; C 0.9328 0.1293 0.6905; C 0.8632 0.0089 0.6300; C 0.9300 0.8882 0.6897; C 0.8619 0.4906 0.7948; C 0.7849 0.7963 0.8525; C 0.5158 0.7934 0.4984; C 0.7174 0.8110 0.3786; C 0.6744 0.5425 0.4732; H 0.8804 0.2238 0.6434; H 0.7581 0.0109 0.5367; H 0.8798 0.4315 0.7325; H 0.7341 0.4748 0.7684; H 0.9399 0.4453 0.8855; H 0.8375 0.8970 0.8821; H 0.7877 0.7478 0.9290; H 0.6541 0.8088 0.7801; H 0.4051 0.7969 0.4061; H 0.5384 0.8951 0.5363; H 0.4886 0.7293 0.5534; H 0.6661 0.9128 0.3564; H 0.6528 0.7520 0.2945; H 0.8467 0.8176 0.4067; H 0.6565 0.4924 0.5396; H 0.7811 0.4970 0.4786; H 0.5662 0.5208 0.3821"}, "gas": {"Al2(C12H22N2Si2)(Me)4": {"search": "The learned potential OrbMol-v2 relaxed 24 shaken starts, with any groups turned, and no other isomer tried. DFT relaxed the shape that it has in the crystal's start, and the potential's lowest. They ended within 0.3 kJ/mol.", "ligand_atoms_at_bonding_distance": "Al has 2 C and 2 N (×2)", "dipole_D": 0.83, "structure_Å": "Si 1.140 -2.016 -1.959; Si -1.785 1.483 1.953; Al -1.187 0.233 -1.090; Al -0.004 -1.218 1.080; N 0.530 -0.787 -0.823; N -0.682 0.662 0.822; C 3.152 1.931 -0.440; C 2.483 2.731 0.484; C 2.563 0.754 -0.916; C 1.212 2.369 0.946; C 1.300 0.381 -0.463; C 0.614 1.202 0.478; C -2.812 -0.821 -1.453; C -0.970 1.799 -2.267; C -1.347 -2.620 1.420; C 1.564 -1.308 2.272; C 1.414 -1.254 -3.653; C 2.709 -2.792 -1.275; C -0.189 -3.329 -2.089; C -1.001 1.596 3.657; C -2.247 3.174 1.279; C -3.325 0.423 2.061; H 4.142 2.218 -0.798; H 2.947 3.647 0.853; H 3.098 0.136 -1.637; H 0.699 3.005 1.667; H -2.944 -1.768 -0.912; H -2.838 -1.052 -2.534; H -3.708 -0.203 -1.262; H -1.923 2.350 -2.355; H -0.709 1.480 -3.293; H -0.200 2.518 -1.948; H -2.296 -2.568 0.871; H -1.589 -2.610 2.499; H -0.906 -3.614 1.226; H 2.418 -0.683 1.966; H 1.926 -2.348 2.355; H 1.290 -0.999 3.297; H 2.141 -0.428 -3.650; H 0.468 -0.859 -4.057; H 1.780 -2.020 -4.356; H 3.534 -2.074 -1.152; H 3.058 -3.592 -1.949; H 2.518 -3.246 -0.290; H -1.134 -2.923 -2.478; H -0.401 -3.803 -1.118; H 0.147 -4.120 -2.780; H -1.692 2.093 4.357; H -0.054 2.155 3.666; H -0.794 0.589 4.054; H -2.720 3.080 0.288; H -1.386 3.851 1.169; H -2.974 3.662 1.949; H -4.045 0.895 2.750; H -3.107 -0.586 2.444; H -3.821 0.310 1.085"}}}, "run_times": ["r²SCAN single point on a molecule, to choose its spin, in VASP (56 atoms): 76 s on 16 vCPUs (AMD EPYC).", "rev-vdW-DF2 relaxation of a crystal and its cell in VASP (112 atoms): 633 s on 16 vCPUs (AMD EPYC).", "single points on a crystal, up to r²SCAN+rVV10, in VASP (112 atoms): 330 s on 16 vCPUs (AMD EPYC).", "single points on a crystal, up to PBE0, in VASP (112 atoms): 2,043 s on 16 vCPUs (Intel Xeon).", "rev-vdW-DF2 single point on a molecule in its crystal's shape, in VASP (56 atoms): 132 s on 16 vCPUs (AMD EPYC).", "a search of a molecule's shapes, with the learned potential OrbMol-v2 (56 atoms): 105 s on 8 vCPUs (Intel Xeon).", "rev-vdW-DF2 relaxation of a molecule in VASP, 2 runs (56 atoms): 589 to 1,139 s each on 16 vCPUs (Intel Xeon).", "single points on a molecule, up to r²SCAN+rVV10, in VASP (56 atoms): 681 s on 16 vCPUs (AMD EPYC).", "single points on a molecule, up to PBE0, in VASP (56 atoms): 801 s on 16 vCPUs (AMD EPYC)."]}